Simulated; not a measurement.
{"material": "amorphous Sc₀.₇Hf₀.₃O₁.₄₁N₀.₁₆ on GaN", "family": "amorphous insulators on GaN and silicon carbide", "design": {"channel": "GaN", "host": "Sc", "guest": "Hf", "share": 0.3, "nitrogen": 0.1}, "what": "one periodic stack of amorphous Sc₀.₇Hf₀.₃O₁.₄₁N₀.₁₆ and GaN(0001), with two interfaces", "formula": "Ga120Hf13Sc30H18N128O68", "method": "Quenched from the melt with the learned potential PET-MAD, and partly relaxed in r²SCAN with the channel's inner planes held. The barriers use this stack's line-up, HSE06 edges for the channel, and dielectric-dependent PBE0 edges for the vibrating glass. The channel is two mirrored halves, whose backs are capped with hydrogen and face each other across a gap.", "check_against_measurements": {"summary": "Barriers for holes were compared with 18 photoemission values from three groups, mostly of simple oxides on GaN. A change of insulator within one group's values was 0.63 eV off, against 1.03 eV for predicting no change, but among the metal oxides alone it was hardly better than predicting no change. Barriers for electrons failed the same check (1.6 eV off, no better than no change), and oxynitrides, the interface's own dipole and the other properties are unchecked.", "properties": {"barrier for holes": {"bar": "missed, with an error in a change of 0.63 eV, where 0.5 was allowed and predicting no change gives 1.03", "least_change_taken_as_resolved": "0.65 eV"}}, "failed": {"barrier for electrons": "an error in a change of 1.63 eV, against a bar of 0.50 and 1.60 for predicting no change"}}, "known_limit": "Against 12 measured cases on GaN and SiC, ten of this method's conduction edges were within about 0.8 eV, as often high as low. MgO's was about 3 eV too low, and that of an oxide of Al and Ti 1.5 eV too high. So a change in the barrier for electrons between insulators was no better than predicting none.", "caveats": ["By our own rule, a cell is partly crystallised if its cations' strongest Bragg peak is over half a perfect crystal's. Glassy ones have 0.15 to 0.4 of it, and some lie between.", "The hybrid's gaps of these glasses can miss those of real films by about 2 eV either way. Silica's is 9.9 eV against a measured 8.9 (Afanas'ev and Stesmans, 2000), and MgO's barriers on GaN are 2.3 eV for holes and 0.1 for electrons, against a measured 1.2 and 2.8 (Supardan and colleagues, 2019)."], "quench_ps": 13.8, "partly_crystallised": false, "strongest_bragg_peak_of_the_cations": 0.403, "barriers_ev": {"electrons": 1.493, "holes": 0.274}, "r2scan_gap_at_one_k_point_ev": 2.205, "largest_force_left_ev_angstrom": 0.076, "structure_from_learned_potential": {"lattice_angstrom": [[9.567, 5.524, 0.0], [-9.567, 5.524, 0.0], [0.0, 0.0, 44.472]], "sites_fractional": [["Ga", 0.9933, 0.4974, 0.6309], ["Ga", 0.1587, 0.8294, 0.6299], ["Ga", 0.9923, 0.9974, 0.6306], ["Ga", 0.1595, 0.3293, 0.6316], ["Ga", 0.3235, 0.6631, 0.6317], ["Ga", 0.3277, 0.1664, 0.6312], ["Ga", 0.4942, 0.4973, 0.6313], ["Ga", 0.6607, 0.8312, 0.6298], ["Ga", 0.4927, 0.9975, 0.6298], ["Ga", 0.6604, 0.3325, 0.6308], ["Ga", 0.8257, 0.6629, 0.6311], ["Ga", 0.8269, 0.1636, 0.6301], ["N", 0.1603, 0.6645, 0.6162], ["N", 0.3263, 0.999, 0.6169], ["N", 0.1608, 0.1636, 0.617], ["N", 0.3267, 0.4975, 0.6179], ["N", 0.4924, 0.8296, 0.6169], ["N", 0.4925, 0.3311, 0.6163], ["N", 0.6591, 0.6639, 0.6164], ["N", 0.8271, 0.9967, 0.6159], ["N", 0.6597, 0.1642, 0.6161], ["N", 0.8276, 0.4977, 0.6159], ["N", 0.9934, 0.8314, 0.6163], ["N", 0.995, 0.3309, 0.6162], ["Ga", 0.1659, 0.6662, 0.5724], ["Ga", 0.3324, 0.0002, 0.5725], ["Ga", 0.1661, 0.1664, 0.5727], ["Ga", 0.3326, 0.4997, 0.5731], ["Ga", 0.4989, 0.8326, 0.5725], ["Ga", 0.4993, 0.3332, 0.5725], ["Ga", 0.6659, 0.6661, 0.5725], ["Ga", 0.8328, 0.9997, 0.5721], ["Ga", 0.6661, 0.1668, 0.5724], ["Ga", 0.8329, 0.4998, 0.5724], ["Ga", 0.999, 0.833, 0.5725], ["Ga", 0.9997, 0.3333, 0.5725], ["N", 0.0, 0.5, 0.5581], ["N", 0.1667, 0.8333, 0.5581], ["N", 0.0, 0.0, 0.5581], ["N", 0.1667, 0.3333, 0.5581], ["N", 0.3333, 0.6667, 0.5581], ["N", 0.3333, 0.1667, 0.5581], ["N", 0.5, 0.5, 0.5581], ["N", 0.6667, 0.8333, 0.5581], ["N", 0.5, 0.0, 0.5581], ["N", 0.6667, 0.3333, 0.5581], ["N", 0.8333, 0.6667, 0.5581], ["N", 0.8333, 0.1667, 0.5581], ["Ga", 0.0, 0.5, 0.5141], ["Ga", 0.1667, 0.8333, 0.5141], ["Ga", 0.0, 0.0, 0.5141], ["Ga", 0.1667, 0.3333, 0.5141], ["Ga", 0.3333, 0.6667, 0.5141], ["Ga", 0.3333, 0.1667, 0.5141], ["Ga", 0.5, 0.5, 0.5141], ["Ga", 0.6667, 0.8333, 0.5141], ["Ga", 0.5, 0.0, 0.5141], ["Ga", 0.6667, 0.3333, 0.5141], ["Ga", 0.8333, 0.6667, 0.5141], ["Ga", 0.8333, 0.1667, 0.5141], ["N", 0.1667, 0.6667, 0.4997], ["N", 0.3333, 1.0, 0.4997], ["N", 0.1667, 0.1667, 0.4997], ["N", 0.3333, 0.5, 0.4997], ["N", 0.5, 0.8333, 0.4997], ["N", 0.5, 0.3333, 0.4997], ["N", 0.6667, 0.6667, 0.4997], ["N", 0.8333, 1.0, 0.4997], ["N", 0.6667, 0.1667, 0.4997], ["N", 0.8333, 0.5, 0.4997], ["N", 0.0, 0.8333, 0.4997], ["N", 1.0, 0.3333, 0.4997], ["Ga", 0.1667, 0.6667, 0.4557], ["Ga", 0.3333, 1.0, 0.4557], ["Ga", 0.1667, 0.1667, 0.4557], ["Ga", 0.3333, 0.5, 0.4557], ["Ga", 0.5, 0.8333, 0.4557], ["Ga", 0.5, 0.3333, 0.4557], ["Ga", 0.6667, 0.6667, 0.4557], ["Ga", 0.8333, 1.0, 0.4557], ["Ga", 0.6667, 0.1667, 0.4557], ["Ga", 0.8333, 0.5, 0.4557], ["Ga", 0.0, 0.8333, 0.4557], ["Ga", 1.0, 0.3333, 0.4557], ["N", 0.0, 0.5, 0.4413], ["N", 0.1667, 0.8333, 0.4413], ["N", 0.0, 0.0, 0.4413], ["N", 0.1667, 0.3333, 0.4413], ["N", 0.3333, 0.6667, 0.4413], ["N", 0.3333, 0.1667, 0.4413], ["N", 0.5, 0.5, 0.4413], ["N", 0.6667, 0.8333, 0.4413], ["N", 0.5, 0.0, 0.4413], ["N", 0.6667, 0.3333, 0.4413], ["N", 0.8333, 0.6667, 0.4413], ["N", 0.8333, 0.1667, 0.4413], ["Ga", 0.0, 0.5, 0.3973], ["Ga", 0.1667, 0.8333, 0.3973], ["Ga", 0.0, 0.0, 0.3973], ["Ga", 0.1667, 0.3333, 0.3973], ["Ga", 0.3333, 0.6667, 0.3973], ["Ga", 0.3333, 0.1667, 0.3973], ["Ga", 0.5, 0.5, 0.3973], ["Ga", 0.6667, 0.8333, 0.3973], ["Ga", 0.5, 0.0, 0.3973], ["Ga", 0.6667, 0.3333, 0.3973], ["Ga", 0.8333, 0.6667, 0.3973], ["Ga", 0.8333, 0.1667, 0.3973], ["N", 0.1667, 0.6667, 0.3829], ["N", 0.3333, 1.0, 0.3829], ["N", 0.1667, 0.1667, 0.3829], ["N", 0.3333, 0.5, 0.3829], ["N", 0.5, 0.8333, 0.3829], ["N", 0.5, 0.3333, 0.3829], ["N", 0.6667, 0.6667, 0.3829], ["N", 0.8333, 1.0, 0.3829], ["N", 0.6667, 0.1667, 0.3829], ["N", 0.8333, 0.5, 0.3829], ["N", 0.0, 0.8333, 0.3829], ["N", 1.0, 0.3333, 0.3829], ["H", 0.3333, 1.0, 0.36], ["H", 0.1667, 0.1667, 0.36], ["H", 0.3333, 0.5, 0.36], ["H", 0.5, 0.8333, 0.36], ["H", 0.6667, 0.6667, 0.36], ["H", 0.6667, 0.1667, 0.36], ["H", 0.8333, 0.5, 0.36], ["H", 0.0, 0.8333, 0.36], ["H", 1.0, 0.3333, 0.36], ["Ga", 0.0005, 0.5029, 0.9995], ["Ga", 0.1695, 0.8381, 0.0002], ["Ga", 0.0019, 0.0026, 0.9998], ["Ga", 0.1698, 0.3349, 0.9993], ["Ga", 0.3348, 0.6634, 0.0021], ["Ga", 0.336, 0.168, 0.0018], ["Ga", 0.5046, 0.4993, 0.0015], ["Ga", 0.6661, 0.8364, 0.9986], ["Ga", 0.4991, 0.9971, 0.999], ["Ga", 0.6693, 0.3366, 0.0008], ["Ga", 0.8363, 0.67, 0.0002], ["Ga", 0.8338, 0.17, 0.9993], ["N", 0.1681, 0.6687, 0.0139], ["N", 0.3365, 0.0009, 0.0146], ["N", 0.1681, 0.1685, 0.0142], ["N", 0.3351, 0.4968, 0.0152], ["N", 0.5007, 0.8328, 0.0147], ["N", 0.5024, 0.333, 0.0156], ["N", 0.669, 0.6707, 0.0137], ["N", 0.8346, 0.0032, 0.0136], ["N", 0.6659, 0.166, 0.0136], ["N", 0.835, 0.503, 0.0148], ["N", 0.0028, 0.8374, 0.0148], ["N", 0.0025, 0.336, 0.0132], ["Ga", 0.1665, 0.6669, 0.0582], ["Ga", 0.3341, 0.9998, 0.0585], ["Ga", 0.1666, 0.1669, 0.0583], ["Ga", 0.3333, 0.499, 0.0588], ["Ga", 0.5008, 0.8338, 0.0584], ["Ga", 0.5005, 0.3333, 0.059], ["Ga", 0.6673, 0.6678, 0.0581], ["Ga", 0.8334, 0.0003, 0.0579], ["Ga", 0.6664, 0.1662, 0.058], ["Ga", 0.8336, 0.5006, 0.0585], ["Ga", 0.0005, 0.8341, 0.0584], ["Ga", 0.0004, 0.3337, 0.0579], ["N", 0.0, 0.5, 0.0728], ["N", 0.1667, 0.8333, 0.0728], ["N", 0.0, 0.0, 0.0728], ["N", 0.1667, 0.3333, 0.0728], ["N", 0.3333, 0.6667, 0.0728], ["N", 0.3333, 0.1667, 0.0728], ["N", 0.5, 0.5, 0.0728], ["N", 0.6667, 0.8333, 0.0728], ["N", 0.5, 0.0, 0.0728], ["N", 0.6667, 0.3333, 0.0728], ["N", 0.8333, 0.6667, 0.0728], ["N", 0.8333, 0.1667, 0.0728], ["Ga", 0.0, 0.5, 0.1168], ["Ga", 0.1667, 0.8333, 0.1168], ["Ga", 0.0, 0.0, 0.1168], ["Ga", 0.1667, 0.3333, 0.1168], ["Ga", 0.3333, 0.6667, 0.1168], ["Ga", 0.3333, 0.1667, 0.1168], ["Ga", 0.5, 0.5, 0.1168], ["Ga", 0.6667, 0.8333, 0.1168], ["Ga", 0.5, 0.0, 0.1168], ["Ga", 0.6667, 0.3333, 0.1168], ["Ga", 0.8333, 0.6667, 0.1168], ["Ga", 0.8333, 0.1667, 0.1168], ["N", 0.1667, 0.6667, 0.1312], ["N", 0.3333, 1.0, 0.1312], ["N", 0.1667, 0.1667, 0.1312], ["N", 0.3333, 0.5, 0.1312], ["N", 0.5, 0.8333, 0.1312], ["N", 0.5, 0.3333, 0.1312], ["N", 0.6667, 0.6667, 0.1312], ["N", 0.8333, 1.0, 0.1312], ["N", 0.6667, 0.1667, 0.1312], ["N", 0.8333, 0.5, 0.1312], ["N", 0.0, 0.8333, 0.1312], ["N", 1.0, 0.3333, 0.1312], ["Ga", 0.1667, 0.6667, 0.1752], ["Ga", 0.3333, 1.0, 0.1752], ["Ga", 0.1667, 0.1667, 0.1752], ["Ga", 0.3333, 0.5, 0.1752], ["Ga", 0.5, 0.8333, 0.1752], ["Ga", 0.5, 0.3333, 0.1752], ["Ga", 0.6667, 0.6667, 0.1752], ["Ga", 0.8333, 1.0, 0.1752], ["Ga", 0.6667, 0.1667, 0.1752], ["Ga", 0.8333, 0.5, 0.1752], ["Ga", 0.0, 0.8333, 0.1752], ["Ga", 1.0, 0.3333, 0.1752], ["N", 0.0, 0.5, 0.1896], ["N", 0.1667, 0.8333, 0.1896], ["N", 0.0, 0.0, 0.1896], ["N", 0.1667, 0.3333, 0.1896], ["N", 0.3333, 0.6667, 0.1896], ["N", 0.3333, 0.1667, 0.1896], ["N", 0.5, 0.5, 0.1896], ["N", 0.6667, 0.8333, 0.1896], ["N", 0.5, 0.0, 0.1896], ["N", 0.6667, 0.3333, 0.1896], ["N", 0.8333, 0.6667, 0.1896], ["N", 0.8333, 0.1667, 0.1896], ["Ga", 0.0, 0.5, 0.2336], ["Ga", 0.1667, 0.8333, 0.2336], ["Ga", 0.0, 0.0, 0.2336], ["Ga", 0.1667, 0.3333, 0.2336], ["Ga", 0.3333, 0.6667, 0.2336], ["Ga", 0.3333, 0.1667, 0.2336], ["Ga", 0.5, 0.5, 0.2336], ["Ga", 0.6667, 0.8333, 0.2336], ["Ga", 0.5, 0.0, 0.2336], ["Ga", 0.6667, 0.3333, 0.2336], ["Ga", 0.8333, 0.6667, 0.2336], ["Ga", 0.8333, 0.1667, 0.2336], ["N", 0.1667, 0.6667, 0.248], ["N", 0.3333, 1.0, 0.248], ["N", 0.1667, 0.1667, 0.248], ["N", 0.3333, 0.5, 0.248], ["N", 0.5, 0.8333, 0.248], ["N", 0.5, 0.3333, 0.248], ["N", 0.6667, 0.6667, 0.248], ["N", 0.8333, 1.0, 0.248], ["N", 0.6667, 0.1667, 0.248], ["N", 0.8333, 0.5, 0.248], ["N", 0.0, 0.8333, 0.248], ["N", 1.0, 0.3333, 0.248], ["H", 0.3333, 1.0, 0.2709], ["H", 0.1667, 0.1667, 0.2709], ["H", 0.3333, 0.5, 0.2709], ["H", 0.5, 0.8333, 0.2709], ["H", 0.6667, 0.6667, 0.2709], ["H", 0.6667, 0.1667, 0.2709], ["H", 0.8333, 0.5, 0.2709], ["H", 0.0, 0.8333, 0.2709], ["H", 1.0, 0.3333, 0.2709], ["N", 0.9996, 0.4949, 0.6735], ["Sc", 0.6526, 0.3131, 0.8259], ["Sc", 0.3487, 0.2176, 0.7725], ["O", 0.9825, 0.9915, 0.6733], ["O", 0.7383, 0.9252, 0.8514], ["O", 0.1516, 0.0814, 0.8454], ["O", 0.1325, 0.5354, 0.8442], ["O", 0.9158, 0.0187, 0.7982], ["O", 0.4106, 0.64, 0.9052], ["O", 0.3071, 0.8249, 0.7218], ["N", 0.1142, 0.4688, 0.7299], ["Sc", 0.13, 0.8913, 0.8284], ["O", 0.6771, 0.8604, 0.9568], ["Sc", 0.5327, 0.7394, 0.7662], ["O", 0.649, 0.6569, 0.7796], ["O", 0.4953, 0.9687, 0.9574], ["O", 0.7168, 0.7209, 0.8971], ["O", 0.9875, 0.6649, 0.7227], ["O", 0.3496, 0.1023, 0.904], ["Sc", 0.005, 0.1884, 0.9317], ["Hf", 0.8103, 0.9972, 0.7002], ["O", 0.0703, 0.359, 0.7913], ["O", 0.1701, 0.8504, 0.9583], ["O", 0.1536, 0.8335, 0.6724], ["Hf", 0.302, 0.2312, 0.8723], ["Sc", 0.4596, 0.9018, 0.8195], ["O", 0.3129, 0.6744, 0.6736], ["Sc", 0.4865, 0.0757, 0.8749], ["O", 0.5285, 0.9127, 0.898], ["Sc", 0.3784, 0.5338, 0.8262], ["O", 0.6317, 0.2045, 0.9107], ["O", 0.9144, 0.7889, 0.784], ["O", 0.9658, 0.1686, 0.8465], ["Sc", 0.3141, 0.9941, 0.6984], ["O", 0.5419, 0.2466, 0.7853], ["N", 0.8216, 0.6658, 0.6731], ["Hf", 0.4983, 0.3385, 0.7], ["Sc", 0.3786, 0.7897, 0.932], ["O", 0.9719, 0.3246, 0.9062], ["N", 0.649, 0.3298, 0.6731], ["O", 0.8157, 0.3147, 0.7211], ["O", 0.8665, 0.5354, 0.9056], ["O", 0.4909, 0.1574, 0.7223], ["O", 0.4837, 0.2489, 0.8548], ["Hf", 0.7622, 0.8065, 0.8135], ["O", 0.5013, 0.4768, 0.9601], ["O", 0.4074, 0.7272, 0.8464], ["O", 0.9778, 0.1493, 0.7212], ["O", 0.2467, 0.3642, 0.8534], ["Sc", 0.2273, 0.8512, 0.7658], ["O", 0.0091, 0.0179, 0.9576], ["Hf", 0.9854, 0.8254, 0.6966], ["O", 0.0022, 0.8449, 0.9096], ["Sc", 0.6728, 0.0261, 0.9322], ["Sc", 0.788, 0.1033, 0.8197], ["O", 0.3339, 0.3561, 0.7993], ["O", 0.853, 0.3319, 0.8358], ["O", 0.6536, 0.8303, 0.6728], ["Sc", 0.9709, 0.552, 0.821], ["O", 0.8399, 0.0129, 0.9102], ["O", 0.9824, 0.5142, 0.9582], ["Sc", 0.5847, 0.1174, 0.7605], ["Sc", 0.8228, 0.4944, 0.6947], ["Sc", 0.8401, 0.6524, 0.8716], ["O", 0.6339, 0.8862, 0.7986], ["Sc", 0.1174, 0.2122, 0.8134], ["O", 0.5852, 0.6468, 0.8404], ["O", 0.3423, 0.6392, 0.961], ["N", 0.3175, 0.9179, 0.849], ["N", 0.8201, 0.1512, 0.6724], ["O", 0.8342, 0.1867, 0.9567], ["O", 0.6453, 0.9982, 0.7214], ["O", 0.4163, 0.3714, 0.9075], ["O", 0.3566, 0.6022, 0.7844], ["O", 0.8332, 0.8357, 0.7235], ["Sc", 0.8252, 0.8366, 0.934], ["O", 0.1359, 0.7309, 0.7996], ["Hf", 0.9901, 0.3227, 0.6958], ["Sc", 0.166, 0.1735, 0.7043], ["O", 0.3434, 0.3168, 0.7296], ["Hf", 0.5812, 0.7647, 0.8759], ["Hf", 0.0293, 0.9842, 0.7638], ["O", 0.1964, 0.7208, 0.91], ["Sc", 0.1706, 0.0145, 0.932], ["N", 0.2014, 0.0052, 0.7861], ["Hf", 0.1495, 0.6352, 0.7033], ["Sc", 0.9475, 0.0035, 0.871], ["Sc", 0.7926, 0.6108, 0.7624], ["Hf", 0.3599, 0.4869, 0.936], ["O", 0.1442, 0.3067, 0.6734], ["O", 0.6662, 0.5042, 0.7232], ["O", 0.5005, 0.492, 0.6736], ["Sc", 0.2289, 0.4177, 0.7622], ["O", 0.3407, 0.1622, 0.9599], ["O", 0.1426, 0.194, 0.7661], ["O", 0.6039, 0.0916, 0.8358], ["O", 0.6689, 0.3446, 0.9592], ["O", 0.325, 0.1712, 0.6749], ["Sc", 0.9236, 0.3606, 0.7631], ["Hf", 0.2288, 0.7205, 0.8657], ["Sc", 0.8299, 0.3595, 0.9296], ["O", 0.767, 0.181, 0.7793], ["O", 0.1788, 0.3402, 0.9562], ["Sc", 0.6504, 0.6611, 0.6975], ["O", 0.5128, 0.6954, 0.7227], ["N", 0.1464, 0.9866, 0.7237], ["Sc", 0.0127, 0.3523, 0.8626], ["O", 0.8625, 0.4894, 0.7796], ["O", 0.4796, 0.9918, 0.6723], ["O", 0.1255, 0.1444, 0.9025], ["O", 0.4324, 0.9319, 0.7758], ["O", 0.0395, 0.7022, 0.8555], ["Hf", 0.4986, 0.2714, 0.9322], ["Sc", 0.4769, 0.8235, 0.6976], ["Sc", 0.6551, 0.1643, 0.6927], ["O", 0.8608, 0.6991, 0.9591], ["O", 0.9109, 0.8332, 0.8453], ["O", 0.7735, 0.5227, 0.8364], ["Hf", 0.0112, 0.684, 0.9336]]}, "structure_after_r2scan": {"lattice_angstrom": [[9.567, 5.524, 0.0], [-9.567, 5.524, 0.0], [0.0, 0.0, 44.472]], "sites_fractional": [["Ga", 0.9973, 0.4977, 0.6312], ["Ga", 0.1625, 0.8297, 0.63], ["Ga", 0.9961, 0.9974, 0.6306], ["Ga", 0.1633, 0.3291, 0.6315], ["Ga", 0.3269, 0.6633, 0.6317], ["Ga", 0.3312, 0.1665, 0.6313], ["Ga", 0.4977, 0.4973, 0.6315], ["Ga", 0.6642, 0.831, 0.6299], ["Ga", 0.4964, 0.9977, 0.6299], ["Ga", 0.6639, 0.3323, 0.6311], ["Ga", 0.8293, 0.6631, 0.6314], ["Ga", 0.8303, 0.1632, 0.6304], ["N", 0.1639, 0.665, 0.6162], ["N", 0.3298, 0.9992, 0.617], ["N", 0.1643, 0.1635, 0.617], ["N", 0.3303, 0.4978, 0.6179], ["N", 0.4958, 0.8298, 0.6169], ["N", 0.4957, 0.3312, 0.6164], ["N", 0.6622, 0.6639, 0.6164], ["N", 0.8305, 0.9963, 0.616], ["N", 0.6631, 0.1641, 0.6162], ["N", 0.8312, 0.4978, 0.6161], ["N", 0.9972, 0.8317, 0.6163], ["N", 0.9986, 0.3308, 0.6163], ["Ga", 0.1661, 0.6662, 0.5725], ["Ga", 0.3328, 0.0003, 0.5727], ["Ga", 0.1664, 0.1664, 0.5728], ["Ga", 0.333, 0.4997, 0.5732], ["Ga", 0.4993, 0.8327, 0.5727], ["Ga", 0.4996, 0.3332, 0.5727], ["Ga", 0.6663, 0.6661, 0.5727], ["Ga", 0.8332, 0.9997, 0.5723], ["Ga", 0.6665, 0.1668, 0.5726], ["Ga", 0.8333, 0.4998, 0.5727], ["Ga", 0.9993, 0.833, 0.5726], ["Ga", 1.0, 0.3333, 0.5727], ["N", 0.0, 0.5, 0.5581], ["N", 0.1667, 0.8333, 0.5581], ["N", 0.0, 0.0, 0.5581], ["N", 0.1667, 0.3333, 0.5581], ["N", 0.3333, 0.6667, 0.5581], ["N", 0.3333, 0.1667, 0.5581], ["N", 0.5, 0.5, 0.5581], ["N", 0.6667, 0.8333, 0.5581], ["N", 0.5, 0.0, 0.5581], ["N", 0.6667, 0.3333, 0.5581], ["N", 0.8333, 0.6667, 0.5581], ["N", 0.8333, 0.1667, 0.5581], ["Ga", 0.0, 0.5, 0.5141], ["Ga", 0.1667, 0.8333, 0.5141], ["Ga", 0.0, 0.0, 0.5141], ["Ga", 0.1667, 0.3333, 0.5141], ["Ga", 0.3333, 0.6667, 0.5141], ["Ga", 0.3333, 0.1667, 0.5141], ["Ga", 0.5, 0.5, 0.5141], ["Ga", 0.6667, 0.8333, 0.5141], ["Ga", 0.5, 0.0, 0.5141], ["Ga", 0.6667, 0.3333, 0.5141], ["Ga", 0.8333, 0.6667, 0.5141], ["Ga", 0.8333, 0.1667, 0.5141], ["N", 0.1667, 0.6667, 0.4997], ["N", 0.3333, 1.0, 0.4997], ["N", 0.1667, 0.1667, 0.4997], ["N", 0.3333, 0.5, 0.4997], ["N", 0.5, 0.8333, 0.4997], ["N", 0.5, 0.3333, 0.4997], ["N", 0.6667, 0.6667, 0.4997], ["N", 0.8333, 1.0, 0.4997], ["N", 0.6667, 0.1667, 0.4997], ["N", 0.8333, 0.5, 0.4997], ["N", 0.0, 0.8333, 0.4997], ["N", 1.0, 0.3333, 0.4997], ["Ga", 0.1667, 0.6667, 0.4557], ["Ga", 0.3333, 1.0, 0.4557], ["Ga", 0.1667, 0.1667, 0.4557], ["Ga", 0.3333, 0.5, 0.4557], ["Ga", 0.5, 0.8333, 0.4557], ["Ga", 0.5, 0.3333, 0.4557], ["Ga", 0.6667, 0.6667, 0.4557], ["Ga", 0.8333, 1.0, 0.4557], ["Ga", 0.6667, 0.1667, 0.4557], ["Ga", 0.8333, 0.5, 0.4557], ["Ga", 0.0, 0.8333, 0.4557], ["Ga", 1.0, 0.3333, 0.4557], ["N", 0.0, 0.5, 0.4413], ["N", 0.1667, 0.8333, 0.4413], ["N", 0.0, 0.0, 0.4413], ["N", 0.1667, 0.3333, 0.4413], ["N", 0.3333, 0.6667, 0.4413], ["N", 0.3333, 0.1667, 0.4413], ["N", 0.5, 0.5, 0.4413], ["N", 0.6667, 0.8333, 0.4413], ["N", 0.5, 0.0, 0.4413], ["N", 0.6667, 0.3333, 0.4413], ["N", 0.8333, 0.6667, 0.4413], ["N", 0.8333, 0.1667, 0.4413], ["Ga", 0.0, 0.5, 0.3973], ["Ga", 0.1667, 0.8333, 0.3973], ["Ga", 0.0, 0.0, 0.3973], ["Ga", 0.1667, 0.3333, 0.3973], ["Ga", 0.3333, 0.6667, 0.3973], ["Ga", 0.3333, 0.1667, 0.3973], ["Ga", 0.5, 0.5, 0.3973], ["Ga", 0.6667, 0.8333, 0.3973], ["Ga", 0.5, 0.0, 0.3973], ["Ga", 0.6667, 0.3333, 0.3973], ["Ga", 0.8333, 0.6667, 0.3973], ["Ga", 0.8333, 0.1667, 0.3973], ["N", 0.1667, 0.6667, 0.3829], ["N", 0.3333, 1.0, 0.3829], ["N", 0.1667, 0.1667, 0.3829], ["N", 0.3333, 0.5, 0.3829], ["N", 0.5, 0.8333, 0.3829], ["N", 0.5, 0.3333, 0.3829], ["N", 0.6667, 0.6667, 0.3829], ["N", 0.8333, 1.0, 0.3829], ["N", 0.6667, 0.1667, 0.3829], ["N", 0.8333, 0.5, 0.3829], ["N", 0.0, 0.8333, 0.3829], ["N", 1.0, 0.3333, 0.3829], ["H", 0.3333, 1.0, 0.36], ["H", 0.1667, 0.1667, 0.36], ["H", 0.3333, 0.5, 0.36], ["H", 0.5, 0.8333, 0.36], ["H", 0.6667, 0.6667, 0.36], ["H", 0.6667, 0.1667, 0.36], ["H", 0.8333, 0.5, 0.36], ["H", 0.0, 0.8333, 0.36], ["H", 1.0, 0.3333, 0.36], ["Ga", 0.0019, 0.5043, 0.9994], ["Ga", 0.1706, 0.8393, 0.0002], ["Ga", 0.0036, 0.004, 0.9997], ["Ga", 0.1717, 0.3364, 0.9992], ["Ga", 0.3366, 0.6648, 0.002], ["Ga", 0.3378, 0.1692, 0.0017], ["Ga", 0.5059, 0.501, 0.0016], ["Ga", 0.668, 0.8379, 0.9985], ["Ga", 0.5008, 0.9979, 0.9988], ["Ga", 0.6705, 0.3377, 0.0007], ["Ga", 0.8378, 0.6712, 0.9999], ["Ga", 0.8356, 0.1714, 0.9993], ["N", 0.1698, 0.67, 0.0138], ["N", 0.3382, 0.002, 0.0146], ["N", 0.17, 0.17, 0.0142], ["N", 0.3364, 0.4982, 0.0153], ["N", 0.5024, 0.8339, 0.0147], ["N", 0.5039, 0.3344, 0.0156], ["N", 0.6709, 0.6722, 0.0137], ["N", 0.8363, 0.0047, 0.0136], ["N", 0.6675, 0.1671, 0.0136], ["N", 0.8363, 0.5042, 0.0148], ["N", 0.0041, 0.8386, 0.0148], ["N", 0.0043, 0.3376, 0.0132], ["Ga", 0.1667, 0.6671, 0.0581], ["Ga", 0.3343, 0.9999, 0.0583], ["Ga", 0.1667, 0.1671, 0.0582], ["Ga", 0.3334, 0.4991, 0.0588], ["Ga", 0.5009, 0.8339, 0.0583], ["Ga", 0.5006, 0.3334, 0.0589], ["Ga", 0.6676, 0.6681, 0.0579], ["Ga", 0.8336, 0.0005, 0.0577], ["Ga", 0.6664, 0.1662, 0.0578], ["Ga", 0.8337, 0.5008, 0.0583], ["Ga", 0.0005, 0.8342, 0.0583], ["Ga", 0.0006, 0.3339, 0.0577], ["N", 0.0, 0.5, 0.0728], ["N", 0.1667, 0.8333, 0.0728], ["N", 0.0, 0.0, 0.0728], ["N", 0.1667, 0.3333, 0.0728], ["N", 0.3333, 0.6667, 0.0728], ["N", 0.3333, 0.1667, 0.0728], ["N", 0.5, 0.5, 0.0728], ["N", 0.6667, 0.8333, 0.0728], ["N", 0.5, 0.0, 0.0728], ["N", 0.6667, 0.3333, 0.0728], ["N", 0.8333, 0.6667, 0.0728], ["N", 0.8333, 0.1667, 0.0728], ["Ga", 0.0, 0.5, 0.1168], ["Ga", 0.1667, 0.8333, 0.1168], ["Ga", 0.0, 0.0, 0.1168], ["Ga", 0.1667, 0.3333, 0.1168], ["Ga", 0.3333, 0.6667, 0.1168], ["Ga", 0.3333, 0.1667, 0.1168], ["Ga", 0.5, 0.5, 0.1168], ["Ga", 0.6667, 0.8333, 0.1168], ["Ga", 0.5, 0.0, 0.1168], ["Ga", 0.6667, 0.3333, 0.1168], ["Ga", 0.8333, 0.6667, 0.1168], ["Ga", 0.8333, 0.1667, 0.1168], ["N", 0.1667, 0.6667, 0.1312], ["N", 0.3333, 1.0, 0.1312], ["N", 0.1667, 0.1667, 0.1312], ["N", 0.3333, 0.5, 0.1312], ["N", 0.5, 0.8333, 0.1312], ["N", 0.5, 0.3333, 0.1312], ["N", 0.6667, 0.6667, 0.1312], ["N", 0.8333, 1.0, 0.1312], ["N", 0.6667, 0.1667, 0.1312], ["N", 0.8333, 0.5, 0.1312], ["N", 0.0, 0.8333, 0.1312], ["N", 1.0, 0.3333, 0.1312], ["Ga", 0.1667, 0.6667, 0.1752], ["Ga", 0.3333, 1.0, 0.1752], ["Ga", 0.1667, 0.1667, 0.1752], ["Ga", 0.3333, 0.5, 0.1752], ["Ga", 0.5, 0.8333, 0.1752], ["Ga", 0.5, 0.3333, 0.1752], ["Ga", 0.6667, 0.6667, 0.1752], ["Ga", 0.8333, 1.0, 0.1752], ["Ga", 0.6667, 0.1667, 0.1752], ["Ga", 0.8333, 0.5, 0.1752], ["Ga", 0.0, 0.8333, 0.1752], ["Ga", 1.0, 0.3333, 0.1752], ["N", 0.0, 0.5, 0.1896], ["N", 0.1667, 0.8333, 0.1896], ["N", 0.0, 0.0, 0.1896], ["N", 0.1667, 0.3333, 0.1896], ["N", 0.3333, 0.6667, 0.1896], ["N", 0.3333, 0.1667, 0.1896], ["N", 0.5, 0.5, 0.1896], ["N", 0.6667, 0.8333, 0.1896], ["N", 0.5, 0.0, 0.1896], ["N", 0.6667, 0.3333, 0.1896], ["N", 0.8333, 0.6667, 0.1896], ["N", 0.8333, 0.1667, 0.1896], ["Ga", 0.0, 0.5, 0.2336], ["Ga", 0.1667, 0.8333, 0.2336], ["Ga", 0.0, 0.0, 0.2336], ["Ga", 0.1667, 0.3333, 0.2336], ["Ga", 0.3333, 0.6667, 0.2336], ["Ga", 0.3333, 0.1667, 0.2336], ["Ga", 0.5, 0.5, 0.2336], ["Ga", 0.6667, 0.8333, 0.2336], ["Ga", 0.5, 0.0, 0.2336], ["Ga", 0.6667, 0.3333, 0.2336], ["Ga", 0.8333, 0.6667, 0.2336], ["Ga", 0.8333, 0.1667, 0.2336], ["N", 0.1667, 0.6667, 0.248], ["N", 0.3333, 1.0, 0.248], ["N", 0.1667, 0.1667, 0.248], ["N", 0.3333, 0.5, 0.248], ["N", 0.5, 0.8333, 0.248], ["N", 0.5, 0.3333, 0.248], ["N", 0.6667, 0.6667, 0.248], ["N", 0.8333, 1.0, 0.248], ["N", 0.6667, 0.1667, 0.248], ["N", 0.8333, 0.5, 0.248], ["N", 0.0, 0.8333, 0.248], ["N", 1.0, 0.3333, 0.248], ["H", 0.3333, 1.0, 0.2709], ["H", 0.1667, 0.1667, 0.2709], ["H", 0.3333, 0.5, 0.2709], ["H", 0.5, 0.8333, 0.2709], ["H", 0.6667, 0.6667, 0.2709], ["H", 0.6667, 0.1667, 0.2709], ["H", 0.8333, 0.5, 0.2709], ["H", 0.0, 0.8333, 0.2709], ["H", 1.0, 0.3333, 0.2709], ["N", 0.0048, 0.4947, 0.6736], ["Sc", 0.6577, 0.31, 0.826], ["Sc", 0.3541, 0.217, 0.7724], ["O", 0.9873, 0.9902, 0.6731], ["O", 0.7454, 0.926, 0.8515], ["O", 0.1573, 0.0814, 0.8458], ["O", 0.1376, 0.5347, 0.8442], ["O", 0.92, 0.0186, 0.798], ["O", 0.4177, 0.6421, 0.9054], ["O", 0.3132, 0.824, 0.7218], ["N", 0.1187, 0.4668, 0.7296], ["Sc", 0.1341, 0.8917, 0.8285], ["O", 0.6813, 0.8625, 0.957], ["Sc", 0.5399, 0.7417, 0.7661], ["O", 0.6602, 0.6626, 0.7786], ["O", 0.4999, 0.9703, 0.9574], ["O", 0.7223, 0.7226, 0.8968], ["O", 0.9914, 0.6644, 0.7227], ["O", 0.3541, 0.1021, 0.9043], ["Sc", 0.01, 0.1903, 0.9316], ["Hf", 0.815, 0.9947, 0.7004], ["O", 0.0759, 0.358, 0.7913], ["O", 0.1719, 0.8526, 0.9585], ["O", 0.1592, 0.8337, 0.6723], ["Hf", 0.3079, 0.2314, 0.8723], ["Sc", 0.4621, 0.9006, 0.8195], ["O", 0.3173, 0.6744, 0.6734], ["Sc", 0.4911, 0.0744, 0.8751], ["O", 0.5347, 0.9137, 0.8981], ["Sc", 0.3836, 0.5341, 0.8258], ["O", 0.6374, 0.203, 0.9113], ["O", 0.9243, 0.7899, 0.7841], ["O", 0.9719, 0.1671, 0.8465], ["Sc", 0.3206, 0.9937, 0.6985], ["O", 0.5456, 0.2439, 0.7858], ["N", 0.8268, 0.6648, 0.6733], ["Hf", 0.5033, 0.3381, 0.7002], ["Sc", 0.3852, 0.7903, 0.9317], ["O", 0.9761, 0.3253, 0.9062], ["N", 0.6545, 0.3284, 0.6732], ["O", 0.8209, 0.3132, 0.7211], ["O", 0.8704, 0.5372, 0.9057], ["O", 0.4956, 0.1573, 0.7224], ["O", 0.4912, 0.2501, 0.8555], ["Hf", 0.7692, 0.8082, 0.8131], ["O", 0.506, 0.4817, 0.9605], ["O", 0.4114, 0.7261, 0.8464], ["O", 0.9828, 0.1479, 0.7209], ["O", 0.2529, 0.3643, 0.8533], ["Sc", 0.2317, 0.8522, 0.7659], ["O", 0.0127, 0.0202, 0.9577], ["Hf", 0.9917, 0.8252, 0.6965], ["O", 0.0064, 0.848, 0.9097], ["Sc", 0.6784, 0.0294, 0.9319], ["Sc", 0.793, 0.1036, 0.8202], ["O", 0.3387, 0.3555, 0.7992], ["O", 0.8585, 0.3291, 0.8357], ["O", 0.6584, 0.8287, 0.6727], ["Sc", 0.9777, 0.5515, 0.8209], ["O", 0.8452, 0.0146, 0.9104], ["O", 0.9864, 0.5176, 0.9583], ["Sc", 0.5894, 0.1173, 0.7607], ["Sc", 0.8279, 0.4929, 0.6947], ["Sc", 0.8437, 0.6512, 0.8711], ["O", 0.6378, 0.8859, 0.7991], ["Sc", 0.1236, 0.2118, 0.8133], ["O", 0.5917, 0.6477, 0.84], ["O", 0.3478, 0.6407, 0.9612], ["N", 0.3218, 0.9169, 0.8496], ["N", 0.8237, 0.1485, 0.6725], ["O", 0.8394, 0.189, 0.9569], ["O", 0.6504, 0.9964, 0.7216], ["O", 0.4197, 0.3706, 0.908], ["O", 0.3646, 0.6015, 0.784], ["O", 0.8396, 0.8346, 0.7235], ["Sc", 0.8281, 0.8374, 0.9338], ["O", 0.1436, 0.732, 0.7999], ["Hf", 0.9952, 0.3213, 0.6955], ["Sc", 0.1713, 0.1722, 0.7041], ["O", 0.3481, 0.3156, 0.7294], ["Hf", 0.5867, 0.7656, 0.8752], ["Hf", 0.0337, 0.9852, 0.7638], ["O", 0.2011, 0.7213, 0.9104], ["Sc", 0.1751, 0.0172, 0.932], ["N", 0.2061, 0.0065, 0.7864], ["Hf", 0.1551, 0.6348, 0.7037], ["Sc", 0.9538, 0.0032, 0.8713], ["Sc", 0.8037, 0.6142, 0.7616], ["Hf", 0.365, 0.4881, 0.9359], ["O", 0.1487, 0.3053, 0.6731], ["O", 0.6714, 0.503, 0.7231], ["O", 0.5061, 0.4912, 0.6735], ["Sc", 0.2347, 0.4171, 0.7619], ["O", 0.345, 0.1642, 0.9601], ["O", 0.1483, 0.1939, 0.7657], ["O", 0.6074, 0.0896, 0.8363], ["O", 0.6716, 0.344, 0.9594], ["O", 0.3305, 0.1706, 0.6748], ["Sc", 0.9281, 0.3591, 0.7631], ["Hf", 0.232, 0.7189, 0.866], ["Sc", 0.835, 0.3619, 0.9294], ["O", 0.7708, 0.1807, 0.7799], ["O", 0.1836, 0.3418, 0.9565], ["Sc", 0.655, 0.6593, 0.6977], ["O", 0.5193, 0.6959, 0.7227], ["N", 0.1535, 0.986, 0.7237], ["Sc", 0.0185, 0.3508, 0.8624], ["O", 0.8705, 0.491, 0.7794], ["O", 0.4853, 0.9916, 0.6722], ["O", 0.1315, 0.147, 0.9028], ["O", 0.4365, 0.9326, 0.7759], ["O", 0.044, 0.7012, 0.8556], ["Hf", 0.5027, 0.2697, 0.932], ["Sc", 0.4819, 0.8225, 0.6975], ["Sc", 0.6601, 0.163, 0.6931], ["O", 0.8643, 0.701, 0.9591], ["O", 0.9165, 0.8334, 0.8453], ["O", 0.7796, 0.5202, 0.8364], ["Hf", 0.0157, 0.6867, 0.9333]]}, "definitions": "The barrier for holes is the channel's valence edge less the insulator's, and that for electrons is the insulator's conduction edge less the channel's. By our own rule, the glass's valence edge passes over one filled level for every 20 anions, which in oxides usually puts it 0.2 to 0.7 eV under the highest, and with nitrogen can put it further. Its conduction edge passes over up to as many empty levels that are spread over fewer than ten atoms.", "run_times": ["r²SCAN and HSE06 on the channel's crystal (4 atoms): 11 s on 16 vCPUs (Intel Xeon).", "melt, quench and vibrations of the glass with PET-MAD, 6 runs (103 atoms): 2,882 to 3,126 s each on 4 vCPUs (AMD EPYC).", "r²SCAN relaxation of the glass in the DFT code, 6 runs (103 atoms): 151 to 494 s each on 16 vCPUs (AMD EPYC, Intel Xeon).", "levels of the glass in the DFT code, once with HSE06 and twice with dielectric-dependent PBE0, 6 runs (103 atoms): 310 to 1,137 s each on 16 vCPUs (AMD EPYC, Intel Xeon).", "melt and quench of the insulator on the channel with PET-MAD, 10 runs (287 atoms): 1,203 to 3,699 s each on 16 vCPUs (AMD EPYC).", "r²SCAN relaxation of the stack in the DFT code, 10 runs (377 atoms): 446 to 960 s each on 16 vCPUs (AMD EPYC, Intel Xeon)."]}